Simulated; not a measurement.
{"formula": "Sr5Au5Zn2", "space_group": "C2/m", "property": "electric field gradients and quadrupole couplings", "method": {"name": "r²SCAN", "program": "dft", "known_error": "These runs use's own PAW data, which differ from the ground state's."}, "notes": ["The gradients are for atoms at rest. Vzz is the tensor's principal value of largest size. A coupling is the size of eQVzz/h, for the isotope's tabulated quadrupole moment Q (Stone, IAEA, INDC(NDS)-0833, 2021). A site's number counts its element's sites in the structure's order.", "Spin–orbit coupling is left out, which can move the gradients at and beside Au. In our tests it moved some heavy elements' by next to nothing, and Bi's in Bi₂Se₃ by over half."], "caution": "Some of these results are doubtful; see the notes after them.", "structure": {"cell": {"a": 16.13, "b": 4.368, "c": 12.268, "beta": 130.63}, "sites": [["Sr", "2a", 0, 0, 0], ["Sr", "4i", 0.1026, 0, 0.4185], ["Sr", "4i", 0.1991, 0, 0.8252], ["Au", "2d", 0, 0.5, 0.5], ["Au", "4i", 0.2585, 0, 0.328], ["Au", "4i", 0.4427, 0, 0.1487], ["Zn", "4i", 0.3527, 0, 0.7373]], "relaxed_in": "r²SCAN", "starting_structure": "a calculated one from the Alexandria database"}, "values": {"sites": {"Sr1": {"Vzz_1e21_V_per_m2": 2.22, "asymmetry": 0.89, "isotope": "87Sr", "quadrupole_coupling_size_MHz": 16.4, "highest_NQR_line_MHz": 2.55}, "Sr2": {"Vzz_1e21_V_per_m2": 3.75, "asymmetry": 0.08, "isotope": "87Sr", "quadrupole_coupling_size_MHz": 27.7, "highest_NQR_line_MHz": 4.61}, "Sr3": {"Vzz_1e21_V_per_m2": 3.21, "asymmetry": 0.64, "isotope": "87Sr", "quadrupole_coupling_size_MHz": 23.7, "highest_NQR_line_MHz": 3.82}, "Au1": {"Vzz_1e21_V_per_m2": -26.7, "asymmetry": 0.1, "Vzz_axis": "at 14° to its shortest bond (to Au)", "isotope": "197Au", "quadrupole_coupling_size_MHz": 353, "highest_NQR_line_MHz": 177}, "Au2": {"Vzz_1e21_V_per_m2": 19.5, "asymmetry": 0.47, "Vzz_axis": "at 88° to its shortest bond (to Zn)", "isotope": "197Au", "quadrupole_coupling_size_MHz": 259, "highest_NQR_line_MHz": 134}, "Au3": {"Vzz_1e21_V_per_m2": -18.6, "asymmetry": 0.02, "Vzz_axis": "towards a neighbouring Zn", "isotope": "197Au", "quadrupole_coupling_size_MHz": 246, "highest_NQR_line_MHz": 123}, "Zn": {"Vzz_1e21_V_per_m2": 6.2, "asymmetry": 0.01, "isotope": "67Zn", "quadrupole_coupling_size_MHz": 18.3, "highest_NQR_line_MHz": 5.48}}}, "ground_state": {"method": "r²SCAN", "program": "dft", "energy_above_hull_meV_per_atom": 54, "magnetic_order": "none"}, "notes_on_the_results": {"notes": ["By Löwdin's projections in the DFT code, Au1's d orbitals hold 9.74 electrons, and dxy + dx²−y² − (dxz + dyz)/2 − dz² is +0.01, with z along the axis of Vzz; Au2's d orbitals hold 9.71 electrons, and dxy + dx²−y² − (dxz + dyz)/2 − dz² is −0.01, with z along the axis of Vzz; Au3's d orbitals hold 9.73 electrons, and dxy + dx²−y² − (dxz + dyz)/2 − dz² is +0.02, with z along the axis of Vzz. These counts move charge from anions to cations, so they compare only between sites with like neighbours, and to about 0.03 electron. A positive imbalance makes Vzz more positive, but uneven p orbitals, which aren't counted, often outweigh it.", "The gradient at Au1, Au2 and Au3 is less sure than the known error says. Those of linear gold(I) were 11 to 38% too small, and those of square-planar gold(III) up to 1.9 mm/s off, most of all where the measured one is near zero.", "At Sr1, Sr2, Sr3 and Zn, a coarser mesh of k-points may change the gradient by up to a quarter, or by 0.04 × 10²¹ V/m² where it is small.", "Where the asymmetry is near 1, Vzz's sign and axis say little."]}, "run_times": {"this_property": ["r²SCAN single point with electric field gradients (12 atoms, 648 k-points): 80 s on 16 vCPUs (Intel Xeon).", "r²SCAN single point with electric field gradients on a coarser k-mesh as a check (12 atoms, 300 k-points): 47 s on 4 vCPUs (Intel Xeon).", "r²SCAN single point (12 atoms, 300 k-points): 44 s on 16 vCPUs (Intel Xeon).", "Together these used 36 vCPU-minutes."]}}